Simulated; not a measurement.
{"formula": "CuAsTe3", "space_group": "Cmc2_1", "property": "piezoelectric response", "method": {"name": "r²SCAN+rVV10, from the Berry phases and stresses of strained cells, the Born charges and the vibrations at Γ, at 0 K, with the response to a field in r²SCAN", "program": "dft", "known_error": "In our tests of r²SCAN on three crystals like wurtzite, d₃₃ was 2 to 20% from the measured one, and a soft crystal's coefficients, or those whose electrons' and atoms' parts largely cancel, can be much further off."}, "notes": ["The coefficients are the independent ones of one domain, in Voigt's notation, with x along a and y in the plane of a and b. e is for a held strain, and d for a free crystal. Both change sign in the inverted crystal.", "The values leave out spin–orbit coupling.", "The remaining notes are on the crystal's structure and ground state.", "r²SCAN+rVV10 puts Cu's and Ag's filled d levels too high, so such a compound's gap is typically 0.6 to 1.1 eV too narrow, and can close."], "caution": "Some of these results are doubtful; see the notes after them.", "values": {"largest_longitudinal_e_C_per_m2": null, "largest_longitudinal_d_pC_per_N": null, "largest_shear_d_pC_per_N": null, "size_of_hydrostatic_d_pC_per_N": null, "largest_longitudinal_g_mV_m_per_N": null, "largest_thickness_coupling_k2_percent": null, "largest_shear_thickness_coupling_k2_percent": null, "largest_clamped_film_e31f_C_per_m2": null, "largest_harvesting_figure_GPa": null, "e_C_per_m2": null, "d_pC_per_N": null}, "structure": {"cell": {"a": 4.219, "b": 18.825, "c": 7.006}, "sites": [["Cu", "4a", 0, 0.0549, 0], ["As", "4a", 0, 0.3378, 0.0384], ["Te", "4a", 0, 0.0695, 0.6388], ["Te", "4a", 0, 0.2683, 0.4022], ["Te", "4a", 0, 0.3881, 0.6333]], "relaxed_in": "r²SCAN+rVV10", "starting_structure": "a calculated one from the Alexandria database"}, "ground_state": {"method": "r²SCAN+rVV10", "program": "dft", "energy_above_hull_meV_per_atom": 56, "magnetic_order": "none"}, "notes_on_the_results": {"notes": ["Those differ slightly, which adds to the error of any difference between the runs, and can by itself fail a check.", "The numbers that follow are only as calculated, and are too unsure to count as results. In r²SCAN+rVV10 the gap is only 0.09 eV, under our limit of 0.1 eV, below which the response to a field may not be converged.", "Piezoelectric stress coefficients, with x along a and y in the plane of a and b: e₁₅ = 0.73, e₂₄ = 0.15, e₃₁ = −0.13, e₃₂ = 0.62 and e₃₃ = 2.87 C/m². Strain coefficients, for a free crystal, as calculated but too unsure to count: d₁₅ = 250, d₂₄ = 8.0, d₃₁ = −20.5, d₃₂ = −9.5 and d₃₃ = 54.0 pC/N.", "Elastic constants, with the atoms free and no field: C₁₁ = 75.9, C₁₂ = 41.7, C₁₃ = 33.7, C₂₂ = 83.7, C₂₃ = 42.0, C₃₃ = 73.2, C₄₄ = 19.0, C₅₅ = 2.9 and C₆₆ = 19.8 GPa.", "The longitudinal e is largest in size along c, at +2.87 C/m². Of that, +0.55 comes from the electrons with the atoms held, and +2.32 from the atoms' shifts, to which the vibration at 94 cm⁻¹ (58% Te and 38% As, by kinetic energy) gives +1.69.", "A plate's most nearly longitudinal thickness vibration has a coupling k² of up to 13.9%, with the plate's normal along c. Along it, the static permittivity with the cell held is 78.6, and the stiffness against stretching is 73 GPa. A shear thickness vibration's k² is too unsure to count as a result, since a small error in the forces would change it by more than a quarter.", "In a film that its substrate holds in the plane, the transverse coefficient e₃₁,f, which is the charge on its faces for a stretch in the plane, is up to 1.45 C/m² in size, with the film's normal along c. With that normal, e₃₁,f is −1.45 C/m² for a stretch along (x, y, z) = (1.00, 0.00, 0.00), against −1.03 for one across that. Of the −1.45, −0.56 comes from the electrons with the atoms held, and −0.89 from the atoms' shifts, to which the vibration at 94 cm⁻¹ (58% Te and 38% As, by kinetic energy) gives −1.09. Its square over the permittivity is too unsure to count as a result, since a small error in the forces would change that by more than a quarter.", "The strain coefficients d are too unsure to count one by one, since together they would change by more than a quarter with C₁₁, C₂₂, … C₆₆ each 1 GPa stiffer and the vibrations stiffer by their likely error. Most of that change comes from the vibrations, the lowest of which is at 17 cm⁻¹. So stiffened, the largest longitudinal d would be 51.4 pC/N, a plate's largest voltage coefficient g would be 68.8 mV m/N and the largest shear coefficient would be 98.8 pC/N. The hydrostatic coefficient, which is the polarisation that an equal pressure on all sides gives, is less sensitive, and is 24.0 pC/N in size. For a field along the polar axis, in whichever sense gives the larger result, the least of the three principal strain coefficients is −20.5 pC/N.", "Those oversensitive figures came out as follows: the shear k² 27.1%, e₃₁,f²/ε 3.4 GPa, the largest longitudinal d 101.1 pC/N, a plate's largest g 136.2 mV m/N and the largest shear coefficient 250.1 pC/N.", "A run warned that its k-mesh is coarse for the Berry phase, since the states at two neighbouring points overlap by only 0.70. So e and the figures that follow from it may be off, by an amount that we haven't tested."]}, "run_times": {"this_property": ["r²SCAN+rVV10 finite-difference Γ-point phonons with their ground state (10 atoms, 162 k-points): 5.0 min on 16 vCPUs (Intel Xeon).", "r²SCAN DFPT permittivity and Born charges with their ground state (10 atoms, 162 k-points, 750-point k-mesh for the density and further k-points of its own for the field's response): 8.8 min on 16 vCPUs (Intel Xeon).", "r²SCAN+rVV10 single point with Berry-phase polarisation, 4 runs (10 atoms, 847 k-points): 46 to 93 s each on 16 vCPUs (Intel Xeon), summing to 4.2 min.", "r²SCAN+rVV10 single point with Berry-phase polarisation, 3 runs (10 atoms, 847 k-points): 2.5 to 5.9 min each on 16 vCPUs, summing to 14 min.", "Together these used 8.5 vCPU-hours."]}}